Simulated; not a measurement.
{"formula": "BaAl3Br12", "space_group": "R3c", "property": "magnetic ground state among collinear orders", "method": {"name": "r²SCAN+rVV10", "program": "dft", "known_error": "On oxides and halides that come out as metals without a U in our tests, it told rightly whether a magnet has a net moment or is an antiferromagnet in 25 of 44, and gave moments to 32 of 38 that have no magnetic order. Its competing phases and elements may have used any of our builds. Put on one zero, their energies agreed within 0.13 meV per atom in nine of ten, but about one magnetic run in fifty ended in another state."}, "notes": ["The moments are spins alone, and a site's is that within a sphere whose radius is about 0.4 of its atom's shortest bond.", "A label such as Br1 counts that element's sites, in the structure's order.", "Without a U, r²SCAN+rVV10 can turn an insulating oxide or halide with moments into a metal.", "r²SCAN+rVV10 can give a metal moments that are too large, or that the real one lacks, and can choose the wrong order."], "caution": "Some of these results are doubtful; see the notes after them.", "structure": {"cell": {"a": 11.463, "c": 33.781}, "sites": [["Ba", "6a", 0, 0, 0], ["Al", "18b", 0.0118, 0.3788, 0.2781], ["Br", "18b", 0.0437, 0.5255, 0.9526], ["Br", "18b", 0.0712, 0.5403, 0.7262], ["Br", "18b", 0.1183, 0.242, 0.9325], ["Br", "18b", 0.1718, 0.3175, 0.1681]], "relaxed_in": "r²SCAN+rVV10", "starting_structure": "a calculated one from the Alexandria database"}, "values": {"magnetic_order": "ferromagnetic", "kind_of_order_is_decided_in_this_method": false, "net_moment_μB_per_formula_unit": 1.0, "magnetisation_T": 0.018, "site_moments_μB": {"Br1": 0.08, "Br2": 0.04, "Br4": 0.07}, "spin_polarisation_at_fermi_level_percent": -85, "whole_band_gap_of_the_insulating_spin_eV": 5.42, "list_of_orders": [{"order": "parallel spins", "energy_meV_per_magnetic_atom": 0}, {"order": "no moments", "energy_meV_per_magnetic_atom": 5.6}]}, "ground_state": {"method": "r²SCAN+rVV10", "program": "dft", "energy_above_hull_meV_per_atom": 83}, "notes_on_the_results": {"notes": ["By their coarse meshes of k-points, the list's energies can be several meV off.", "The polarisation is averaged over about 0.1 eV, and is negative since it favours the minority spin.", "The crystal's relaxation moved far from the starting structure.", "The magnetic order is undecided, since a rougher run with opposed spins, which are slight within the atomic spheres, ended near or below parallel spins and wasn't followed up. The values are for the lowest of the other states.", "No state is clearly lower than this one, of those found from eight collinear starts. The list's distances and energies, per magnetic atom, are from rougher runs with fewer k-points, on the structure relaxed from parallel spins. With the two compared states relaxed and with the full k-points, the best other state lies 5.5 meV per magnetic atom higher. One rougher run, whose opposed spins are slight within the atomic spheres, ended 1.9 meV per magnetic atom above parallel spins, and isn't counted among the other states. So parallel spins may lead by less or not at all. The atoms that count as magnetic here are half of the Br.", "The ground state's Fermi level lies less than 0.1 eV below a gap of about 5.2 eV, with 2 holes between them for every 32 atoms. It is a half-metal, with its gap in the majority spin. The polarisation's average reaches an edge of that gap, so the polarisation isn't a half-metal's 100% in the other spin, and the crystal may only be near one."]}}